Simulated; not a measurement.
{"step": "SiBr2I* → SiBr2* + I*", "face": "tetragonal MoSi₂(112)", "about": "Part of a network of reactions for the thermal atomic layer deposition of MoSi2 on itself. The slab was cut from the crystal at rev-vdW-DF2's lattice (a = 3.215, c = 7.867 Å), and is 8.3 Å thick, with its lowest 57% of atoms held and Si outermost. In rev-vdW-DF2 it had the lowest surface energy of 19 endings of 9 low-index faces that aren't polar, each in its smallest cell, at chemical potentials midway between those of the film's equilibria with its two neighbouring solids. In rev-vdW-DF2's tests of this slab with Cl, CO and an adatom, a finer k-mesh than the energies' moved an energy of adsorption by up to 0.02 eV (1.8%), a wider cell (where the site was the same) by 0.03 eV (2.3%), and more held layers by 0.09 eV (7.4%), where the percentages are of those energies' mean size. Its outer atoms shift off their symmetric places, in patterns that lie within 0.02 eV a cell of one another. The film is taken to be this form of the crystal, though it may grow in another, or be amorphous.", "method": "Plane-wave PAW DFT in our DFT code. rev-vdW-DF2 made the structures and vibrations, from starts that learned potentials proposed, and r²SCAN+rVV10, optB88-vdW and RPBE are single points on those structures. optB88-vdW is close kin to rev-vdW-DF2, so their agreement shows little, and RPBE has no dispersion, so it binds large fragments too weakly. A star marks what is adsorbed. Each fragment is alone in its cell on a clean face, where a film that grows is crowded and rough. Energies are electronic, with no zero-point energy unless they say so. The slab is Mo24Si60, with its lowest 48 atoms held, in a cell of 1.24 nm² by 25 Å, with a dipole correction. Its k-mesh is 2×2 shifted for structures and 3×3 for energies, which are extrapolated from a Gaussian smearing of 0.2 eV. Each energy had a search for lower electronic states. rev-vdW-DF2's also tested for a magnet, and the other methods have spin only where it found one. Wavenumbers are with the slab held still, so by the reduced mass the stretch of a bond to one of its atoms is too low, by up to about half where that atom is much the lighter. Reactants and products are each at their lowest found, and apart, from runs that aren't among those timed here. Atoms count as bonded within 1.22 times the sum of their covalent radii plus 0.1 Å, and hollows of different stacking aren't told apart.", "search": "The learned potential PET-MAD began 18 scans and 40 guesses with the bonds half made, and refined the lowest, which it also tried at 24 other places. Another learned potential climbed from 32 copies of the lowest tops. DFT tried 3 of the lowest paths, and a lower one may exist. Moves between sites and conformers are taken to be faster than the step. One calculator jumped between all these structures, which is the likely cause of any warning on its trajectory's energy.", "known_errors": ["Against 15 barriers of small molecules on Ru, Rh, Ir and NiAl, derived from measurements (three are those of functionals that match molecular beams, one of them RPBE), the mean absolute error was 0.41 eV (46% of the mean size) in rev-vdW-DF2, 0.50 (55%) in r²SCAN+rVV10, 0.35 (39%) in optB88-vdW and 0.16 (18%) in RPBE. On average rev-vdW-DF2 put the 7 from the gas 0.56 eV (77%) too low, the 5 splittings on the surface 0.29 eV (31%) too low and the 3 recombinations 0.28 eV (22%) too high. In rev-vdW-DF2, 29 differences between them of over 0.2 eV (0.87 on average) were 58% off, and 86% had the right sign. So rev-vdW-DF2 missed our pass mark (0.2 eV and 25%, with differences under 50% off and 85% right in sign). RPBE met it. Trends between faces are barely tested. No measured case had a halogen, a precursor or a large ligand, or was on Mo or a silicide.", "A random 162 steps were searched again on PET-MAD alone, about three times as hard and from another seed. In rev-vdW-DF2 its top was over 0.1 eV lower (about 14% of a typical barrier) in 24, and that much higher in 11. Only 10 of the lower ones were converged saddles that lead to the products, and those were at most 0.5 eV lower.", "As a test of the program alone, VASP made r²SCAN+rVV10 single points on the same structures for 1099 steps of smaller fragments without spin. Its barriers differed from our DFT code's by a mean 0.004 eV (0.6% of their mean size), and by at most 0.03."], "outcome": "The top is a saddle that was converged on DFT's forces, with a negative curvature along its mode. DFT relaxations from its two sides gave the structures before and after it. Those could stop at 0.05 eV/Å, so either may be a shelf and no true minimum. The saddle's mode hardly changes the reacting Si–I distance, so it's mainly another motion, such as a turn, a slide or an approach to the slab.", "top_above_the_reactants_eV": {"rev-vdW-DF2": 0.03, "r²SCAN+rVV10": 0.11, "optB88-vdW": 0.16, "RPBE": 0.36, "range": "0.33 eV, 200% of their mean size (0.13 eV without RPBE)"}, "reaction_energy_eV": {"rev-vdW-DF2": -0.44, "r²SCAN+rVV10": -0.49, "optB88-vdW": -0.38, "RPBE": -0.3, "range": "0.19 eV, 47% of their mean size (0.11 eV without RPBE)", "signs": "agree"}, "rates": {"about": "By transition-state theory, at kT/h over the highest in free energy of the top and the two sides, with no tunnelling, diffusion or count of equivalent paths. Where two fragments meet, a constant is per site, and is to be multiplied by both coverages. The adsorbate's atoms vibrate harmonically on a rigid slab, with imaginary modes and those under 50 cm⁻¹ raised to that, which understates the entropy of what is loosely bound.", "°C": [200, 300, 400], "forward": {"rev-vdW-DF2_zero_point_change_to_the_top_eV": -0.01, "rev-vdW-DF2_prefactor_over_the_top_at_300_°C_per_s": "1.1e+12", "log10_rate_constant_per_s": {"rev-vdW-DF2": [11.8, 11.9, 11.9], "r²SCAN+rVV10": [11.0, 11.2, 11.3], "optB88-vdW": [10.4, 10.7, 10.9], "RPBE": [8.3, 9.0, 9.5], "range": [3.5, 2.9, 2.4], "range_without_RPBE": [1.4, 1.2, 1.0]}}, "backward": {"rev-vdW-DF2_zero_point_change_to_the_top_eV": -0.01, "rev-vdW-DF2_prefactor_over_the_top_at_300_°C_per_s": "1.1e+12", "log10_rate_constant_per_s": {"rev-vdW-DF2": [7.0, 7.9, 8.5], "r²SCAN+rVV10": [5.8, 6.9, 7.7], "optB88-vdW": [6.4, 7.4, 8.1], "RPBE": [5.1, 6.3, 7.1], "range": [1.9, 1.6, 1.4], "range_without_RPBE": [1.2, 1.0, 0.8]}}}, "in_rev-vdW-DF2": {"apart": {"SiBr2I*": "Si to 1 Si", "SiBr2*": "Si to 1 Mo and 1 Si", "I*": "I to 1 Si"}, "along_the_path": {"before": {"eV_against_the_top_on_the_structures_mesh": -0.01, "parting_Si2–I4_Å": 2.66, "bonded": "Br to 1 Si; Si to 1 Mo and 1 Si; I to 1 Si"}, "top": {"eV_against_the_top_on_the_structures_mesh": 0.0, "parting_Si2–I4_Å": 2.69, "bonded": "Si to 1 Mo and 1 Si; I to 1 Si"}, "after": {"eV_against_the_top_on_the_structures_mesh": -0.36, "parting_Si2–I4_Å": 3.69, "bonded": "Si to 1 Mo and 1 Si; I to 1 Si"}}, "at_the_top": {"bonds_to_the_slab_Å": {"Si2–Mo(s)": [2.49], "Si2–Si(s)": [2.73], "I4–Si(s)": [2.75]}, "own_bonds_Å": {"Br1–Si2": 2.36, "Si2–Br3": 2.28, "Si2–I4": 2.69}, "bader_charge_e": -0.38, "bader_charges_e": {"Br1": -0.57, "Si2": 1.15, "Br3": -0.63, "I4": -0.33}, "work_function_eV": {"clean": 4.58, "with_it": 4.63}, "d_band_centre_of_the_bonded_atoms_when_clean_eV": -0.28, "largest_move_of_a_slab_atom_Å": 0.31, "wavenumbers_cm-1": "4i 27 38 65 75 83 94 100 138 260 319 390", "structure_Å": "Br1 0.00 0.00 2.60; Si2 -0.02 2.05 1.45; Br3 -1.76 3.04 2.55; I4 1.99 3.30 2.74; Mo(s) 0.25 2.00 -1.02; Si(s) -1.07 0.06 -0.10; Si(s) 2.34 3.38 0.01"}}, "run_times": ["a search for a fragment's poses with the learned potential PET-MAD (88 atoms): 656 s on 16 vCPUs (Intel Xeon).", "a search for a step's saddles with the learned potential PET-MAD (88 atoms): 580 s on 16 vCPUs (Intel Xeon).", "rev-vdW-DF2 search for a saddle and its ends in our DFT code, with the learned potential PET-MAD choosing the steps, 2 runs (88 atoms): 284 to 728 s each on 16 vCPUs (AMD EPYC, Intel Xeon).", "rev-vdW-DF2 relaxation of a slab in our DFT code (84 atoms): 23 s on 16 vCPUs (AMD EPYC).", "rev-vdW-DF2 single point on a slab in our DFT code, with a search for lower electronic states, 3 runs (84 to 88 atoms): 16 to 313 s each on 16 vCPUs (AMD EPYC, Intel Xeon).", "r²SCAN+rVV10 single point on a slab in our DFT code, with a search for lower electronic states, 2 runs (84 to 88 atoms): 92 to 302 s each on 16 vCPUs (AMD EPYC, Intel Xeon).", "optB88-vdW single point on a slab in our DFT code, with a search for lower electronic states, 2 runs (84 to 88 atoms): 29 to 107 s each on 16 vCPUs (AMD EPYC, Intel Xeon).", "RPBE single point on a slab in our DFT code, with a search for lower electronic states, 2 runs (84 to 88 atoms): 30 to 41 s each on 16 vCPUs (AMD EPYC).", "searches for saddles and their ends with a learned potential, and not DFT (88 atoms): 21 s on one shared H100.", "rev-vdW-DF2 force constants of an adsorbate by finite differences in our DFT code (88 atoms): 248 s on 16 vCPUs (AMD EPYC)."]}